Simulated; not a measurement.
{"formula": "MoFe14Ge", "space_group": "Cmmm", "property": "relaxed structure and formation energy", "method": {"name": "r²SCAN", "program": "dft", "known_error": "On magnetic metals in our tests, it missed measured formation enthalpies by 0.08 eV per atom and volumes by 2% on average. Its competing phases and elements may have used any of our builds. Put on one zero, their energies agreed within 0.13 meV per atom in nine of ten, but about one magnetic run in fifty ended in another state."}, "notes": ["A learned potential took the relaxation's first steps, and DFT finished it. No distortion of lower symmetry was looked for, except any that an order of spins or orbitals brings, so the crystal may be unstable against one.", "The hull is built from a list of measured and predicted phases of these elements, in the same method. Most of those were relaxed by a learned potential and then loosely by DFT, which in a few left the potential's cell as it was.", "In our tests the cohesive energies of 22 transition metals missed by 0.4 eV per atom on average, and a compound carries its elements' errors in proportion.", "The states at the Fermi level are averaged over about 0.1 eV.", "A label such as Fe1 counts that element's sites, in the structure's order.", "The formation energy is relative to bcc Mo, ferromagnetic bcc Fe and diamond Ge.", "Our list of phases has no other structure of this formula, so none was compared.", "r²SCAN puts the magnetic metals Cr, Fe and Co too low in energy beside many of their compounds, so one that has been made can seem unstable, most of all where that element is among its competing phases. In our tests, the formation energies of CoSb, Co₂P, Zr₂Co, HfCo₂, FeGe, FeSi and Cr₃Si lay about 0.1 to 0.2 eV per atom above measured ones, but those of Pt's alloys with Cr or Fe (CrPt₃, FePt, FePt₃ and Fe₃Pt) lay about as far below.", "r²SCAN can give a metal moments that are too large, or that the real one lacks, and can choose the wrong order."], "values": {"formation_energy_eV_per_atom": 0.024, "energy_above_hull_meV_per_atom": 59, "cohesive_energy_eV_per_atom": 4.65, "band_gap_eV": 0.0, "states_at_fermi_level_per_eV_per_atom": 0.62, "unenhanced_sommerfeld_coefficient_mJ_per_K2_per_mol_of_atoms": 1.45, "density_g_per_cm3": 8.18, "volume_Å3_per_atom": 12.05, "magnetic_order": "ferrimagnetic", "kind_of_order_is_decided_in_this_method": true, "net_moment_μB_per_formula_unit": 34.97, "dimensions_of_bonding": 3, "is_polar": false, "nearest_neighbours_Å": {"Fe–Fe": 2.45, "Fe–Ge": 2.5, "Mo–Fe": 2.5}, "neighbours": {"Mo": "12 Fe (4 at 2.50, 4 at 2.55 and 4 at 2.90 Å) and 2 Ge at 2.90 Å", "Fe1, Fe2 and Fe4": "14 Fe (8 at 2.45 to 2.50 and 6 at 2.84 to 2.90 Å)", "Fe3": "2 Mo at 2.50 Å, 2 Ge at 2.50 Å and 10 Fe (4 at 2.50, 2 at 2.90 and 4 at 2.93 Å)", "Fe5": "12 Fe (8 at 2.50 to 2.51 and 4 at 2.87 to 2.90 Å), 1 Ge at 2.88 Å and 1 Mo at 2.90 Å", "Fe6": "12 Fe (6 at 2.45 to 2.51 and 6 at 2.84 to 2.93 Å), 1 Mo at 2.55 Å and 1 Ge at 2.56 Å", "Ge": "12 Fe (4 at 2.50, 4 at 2.56 and 4 at 2.88 Å) and 2 Mo at 2.90 Å"}, "lowest_mixture_of_other_formulas": [{"formula": "Fe15Ge", "space_group": "Cmmm", "share_of_atoms": 0.667, "formation_energy_eV_per_atom": -0.034, "structure_is_by_analogy": true}, {"formula": "Fe", "share_of_atoms": 0.25}, {"formula": "Mo3Ge", "space_group": "Pm-3n", "share_of_atoms": 0.083, "formation_energy_eV_per_atom": -0.155, "structure_is_from": "the Materials Project"}], "energy_above_that_mixture_meV_per_atom": 59}, "structure": {"cell": {"a": 5.796, "b": 8.159, "c": 8.155}, "sites": [["Mo", "2a", 0, 0, 0], ["Fe", "2c", 0.5, 0, 0.5], ["Fe", "2d", 0, 0, 0.5], ["Fe", "4e", 0.25, 0.25, 0], ["Fe", "4f", 0.25, 0.25, 0.5], ["Fe", "8n", 0, 0.2519, 0.2505], ["Fe", "8o", 0.2485, 0, 0.2576], ["Ge", "2b", 0.5, 0, 0]], "relaxed_in": "r²SCAN", "before_relaxation": {"source": "a calculated one from the Alexandria database", "space_group": "Cmmm", "cell": {"a": 5.772, "b": 8.083, "c": 8.107}, "sites": [["Mo", "2a", 0, 0, 0], ["Fe", "2c", 0.5, 0, 0.5], ["Fe", "2d", 0, 0, 0.5], ["Fe", "4e", 0.25, 0.25, 0], ["Fe", "4f", 0.25, 0.25, 0.5], ["Fe", "8n", 0, 0.2508, 0.2525], ["Fe", "8o", 0.2504, 0, 0.2564], ["Ge", "2b", 0.5, 0, 0]]}}, "run_times": {"relaxation_and_ground_state": ["The learned potential PET-OMat, first guess at the structure, which DFT may not use (16 atoms): 10 s on 4 vCPUs (AMD EPYC).", "r²SCAN single point (16 atoms, 48 k-points, spin-polarised): 98 s on 4 vCPUs (Intel Xeon).", "r²SCAN single point, 2 runs (16 atoms, 180 k-points, spin-polarised, light settings): 42 to 51 s each on 16 vCPUs.", "r²SCAN relaxation, 4 runs (spin-polarised): from 55 s (16 atoms, 240 k-points, 9 steps) to 6.3 min (32 atoms, 120 k-points, 7 steps) on 16 vCPUs (Intel Xeon), summing to 12 min.", "r²SCAN single point (16 atoms, 180 k-points, light settings): 33 s on 4 vCPUs (Intel Xeon).", "r²SCAN single point, 44 runs (spin-polarised): from 8 s (16 atoms, 180 k-points, light settings) to 3.7 min (32 atoms, 484 k-points) on 16 vCPUs, summing to 31 min.", "r²SCAN single point with band energies (16 atoms, 1,024 k-points, bands at 193 k-points, spin-polarised): 98 s on 16 vCPUs (Intel Xeon).", "Together these used 12 vCPU-hours."]}}